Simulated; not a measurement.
{"formula": "Pd2IrTe6", "space_group": "C2/m", "property": "electric field gradients and quadrupole couplings", "method": {"name": "r²SCAN+rVV10", "program": "our DFT code", "known_error": "These runs use's own PAW data, which differ from the ground state's."}, "notes": ["The gradients are for atoms at rest. Vzz is the tensor's principal value of largest size. A coupling is the size of eQVzz/h, for the isotope's tabulated quadrupole moment Q (Stone, IAEA, INDC(NDS)-0833, 2021). A site's number counts its element's sites in the structure's order.", "Spin–orbit coupling is left out, which can move the gradients at and beside Ir and Te. In our tests it moved some heavy elements' by next to nothing, and Bi's in Bi₂Se₃ by over half."], "caution": "Some of these results are doubtful; see the notes after them.", "values": {"sites": {"Pd": {"Vzz_1e21_V_per_m2": 2.48, "asymmetry": 0.34, "isotope": "105Pd", "quadrupole_coupling_size_MHz": 39.6, "highest_NQR_line_MHz": 11.6}, "Ir": {"Vzz_1e21_V_per_m2": 13.5, "asymmetry": 0.11, "Vzz_axis": "at 71° to its shortest bond (to Te)", "isotope": "191Ir", "quadrupole_coupling_size_MHz": 265, "highest_NQR_line_MHz": 133}, "Te1": {"Vzz_1e21_V_per_m2": 21.5, "asymmetry": 0.94}, "Te2": {"Vzz_1e21_V_per_m2": 16.1, "asymmetry": 0.38}, "Te3": {"Vzz_1e21_V_per_m2": 8.62, "asymmetry": 0.61}}}, "structure": {"cell": {"a": 17.446, "b": 4.036, "c": 6.92, "beta": 98.64}, "sites": [["Pd", "4i", 0.333, 0, 0.6702], ["Ir", "2a", 0, 0, 0], ["Te", "4i", 0.1528, 0, 0.0668], ["Te", "4i", 0.1775, 0, 0.5926], ["Te", "4i", 0.4876, 0, 0.7469]], "relaxed_in": "r²SCAN+rVV10", "starting_structure": "a calculated one from the Alexandria database"}, "ground_state": {"method": "r²SCAN+rVV10", "program": "our DFT code", "energy_above_hull_meV_per_atom": 72, "magnetic_order": "none"}, "notes_on_the_results": {"notes": ["By Löwdin's projections in our DFT code, Ir's d orbitals hold 8.12 electrons, and dxy + dx²−y² − (dxz + dyz)/2 − dz² is −0.01, with z along the axis of Vzz. These counts move charge from anions to cations, so they compare only between sites with like neighbours, and to about 0.03 electron. A positive imbalance makes Vzz more positive, but uneven p orbitals, which aren't counted, often outweigh it.", "The gradient at Pd is what is left of large parts that cancel. In our repeats of gradients over 0.3 × 10²¹ V/m² that passed our other checks, our DFT code's and VASP's sizes differed by over a quarter at 3 of 36 sites of Pd.", "The gradient at Ir is less sure than the known error says.", "At Pd, Te1, Te2 and Te3, a coarser mesh of k-points may change the gradient by up to a quarter, or by 0.04 × 10²¹ V/m² where it is small.", "Where the asymmetry is near 1, Vzz's sign and axis say little.", "The remaining notes are on the crystal's structure and ground state.", "The crystal lies 72 meV per atom above another structure of this formula, one built by analogy with a form of Pd₂AuTe₆, in space group P-31m."]}, "run_times": {"this_property": ["Our DFT code, r²SCAN+rVV10 single point with electric field gradients (9 atoms, 1,600 k-points): 44 s on 16 vCPUs (Intel Xeon).", "Our DFT code, r²SCAN+rVV10 single point with electric field gradients on a coarser k-mesh as a check (9 atoms, 768 k-points): 2.3 min on 4 vCPUs (Intel Xeon).", "Our DFT code, r²SCAN+rVV10 single point (9 atoms, 392 k-points): 22 s on 16 vCPUs (Intel Xeon).", "Together these used 27 vCPU-minutes."]}}